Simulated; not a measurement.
{"formula": "AgGaSn", "space_group": "Cm", "property": "Mössbauer parameters", "of": {"nucleus": "119Sn"}, "method": {"name": "r²SCAN", "program": "dft", "known_error": "In our tests its isomer shifts missed 27 measured ones by 0.12 mm/s on average, and its splittings were typically a quarter off, and too large for tin(II)."}, "notes": ["The parameters are for atoms at rest. Velocities are for the γ ray of 23.87 keV. The splitting has the sign of eQVzz, for the excited level's tabulated quadrupole moment Q of −132 mb (Stone, IAEA, INDC(NDS)-0833, 2021). A site's number counts its element's sites in the structure's order.", "The isomer shift is against CaSnO₃ or SnO₂, from the density at the nucleus by a straight line that is fitted to the measured shifts of 27 sites. How well it ranks similar crystals hasn't been tested.", "Spin–orbit coupling is left out, which can move the gradients at and beside Sn. In our tests it moved some heavy elements' by next to nothing, and Bi's in Bi₂Se₃ by over half.", "The remaining notes are on the crystal's structure and ground state.", "r²SCAN puts grey tin, the reference for Sn, about 0.1 eV per atom too far below white tin, the metal (against the real difference in Mehl et al., arXiv:2010.07168). So a metal's formation energy can be about 0.1 eV too high for each Sn atom, as our fit to measured intermetallics also finds, with a wide scatter. That changes its energy above the hull only where elemental Sn is a competing phase."], "structure": {"cell": {"a": 12.979, "b": 3.325, "c": 5.712, "beta": 92.29}, "sites": [["Ag", "2a", 0, 0, 0], ["Ag", "2a", 0.3611, 0, 0.2691], ["Ga", "2a", 0.3628, 0, 0.7711], ["Ga", "2a", 0.7253, 0, 0.5357], ["Sn", "2a", 0.0327, 0, 0.5036], ["Sn", "2a", 0.6876, 0, 0.0345]], "relaxed_in": "r²SCAN", "starting_structure": "a calculated one from the Alexandria database"}, "values": {"sites": {"Sn1": {"isomer_shift_mm_per_s": 2.55, "quadrupole_splitting_mm_per_s": 0.86, "Vzz_1e21_V_per_m2": -9.84, "asymmetry": 0.55, "Vzz_axis": "at 30° to its shortest bond (to Ag)"}, "Sn2": {"isomer_shift_mm_per_s": 2.66, "quadrupole_splitting_mm_per_s": 0.41, "Vzz_1e21_V_per_m2": -4.79, "asymmetry": 0.47, "Vzz_axis": "at 28° to its shortest bond (to Ga)"}}, "mean_isomer_shift_mm_per_s": 2.61}, "ground_state": {"method": "r²SCAN", "program": "dft", "energy_above_hull_meV_per_atom": 112, "magnetic_order": "none"}, "notes_on_the_results": {"notes": ["At Sn2, a coarser mesh of k-points changes the quadrupole splitting by 0.04 mm/s.", "By Löwdin's projections, Sn1's valence shell holds 1.58 s and 2.54 p electrons, of which the p orbital along the axis of Vzz holds 1.00 electrons, and the two across it 0.77 each on average; Sn2's valence shell holds 1.59 s and 2.46 p electrons, of which the p orbital along the axis of Vzz holds 0.87 electrons, and the two across it 0.79 each on average. These counts move charge from anions to cations, so they compare only between sites with like neighbours, and to about 0.03 electron. In our tests such counts followed large changes of a gradient, but not always those of about 10%. In a few test crystals an s electron was worth about +3.6 mm/s of shift, and a p electron −0.4."]}, "run_times": {"this_property": ["r²SCAN single point with electric field gradients, 2 runs (6 atoms): 21 s (1,500 k-points) and 41 s (3,300 k-points) on 16 vCPUs (AMD EPYC).", "r²SCAN single point (6 atoms, 756 k-points): 70 s on 4 vCPUs (AMD EPYC).", "Together these used 21 vCPU-minutes."]}}